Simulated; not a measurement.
{"formula": "MnNiZn2", "space_group": "Fm-3m", "property": "magnetocrystalline anisotropy and orbital moments", "method": {"name": "r²SCAN with spin–orbit coupling, by second variation with a local stand-in for r²SCAN's exchange–correlation kernel in the spins' response", "program": "dft", "known_error": "We haven't tested its orbital moments against measurements."}, "notes": ["Orbital moments are means over a site's atoms, within atomic spheres, in second variation, and positive where parallel to the atom's spin.", "The finest k-mesh has 729 points, with 41 empty bands and a smearing of 0.1 eV.", "The remaining notes are on the crystal's structure and ground state.", "r²SCAN can give a metal moments that are too large, or that the real one lacks, and can choose the wrong order."], "structure": {"cell": {"a": 5.876}, "sites": [["Mn", "4a", 0, 0, 0], ["Ni", "4b", 0.5, 0.5, 0.5], ["Zn", "8c", 0.25, 0.25, 0.25]], "relaxed_in": "r²SCAN", "starting_structure": "a calculated one from the Open Quantum Materials Database"}, "values": {"anisotropy_constant_MJ_per_m3": null, "spin_magnetisation_T": 0.87, "orbital_moments_μB": {"spins along a": {"Mn": 0.007, "Ni": 0.015}}}, "ground_state": {"method": "r²SCAN", "program": "dft", "energy_above_hull_meV_per_atom": 24, "magnetic_order": "ferromagnetic"}, "notes_on_the_results": {"notes": ["Spin–orbit coupling is added to the collinear state by second variation. In r²SCAN the spin moments within atomic spheres are Mn 3.68, Ni 0.23, Zn −0.04 μB.", "The crystal and its order are cubic, so to second order in the coupling no direction is favoured. The fourth-order constant that is left isn't calculated. In a metal it is usually some hundredths of a MJ/m³, but can be much more where an atom has a large orbital moment."]}, "run_times": {"this_property": ["r²SCAN single point with force-theorem magnetic anisotropy (4 atoms, 9×9×9 k-mesh, spin-polarised): 12 s on 4 vCPUs (Intel Xeon)."]}}